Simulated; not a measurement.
{"formula": "SrGa2(P2O7)2", "space_group": "P-1", "property": "surface energy and band edges", "of": {"face": "(1 1 2)", "termination": "half a plane of O, with O at 0.31 Å beneath it as cut"}, "method": {"name": "r²SCAN on a slab, with HSE06 for the band edges that are marked so", "program": "dft", "known_error": "In our tests on ten faces, ionisation energies were on average 0.4 eV off in HSE06 and 0.8 in r²SCAN, and up to 1.1 and 1.7 too low (MgO), and seven faces' affinities 0.3 and 0.4 eV off on average, and up to 0.9 and 1.2; the surface energy is untested."}, "notes": ["The band edges are the crystal's own, and leave out the face's states in the gap.", "The cut leaves half of one plane on each side, and a face that ends in a whole plane can have very different values.", "The cut breaks 4.8 Ga–O (2.03 to 2.05 Å), 4.8 Sr–O (2.73 to 3.02 Å) and 2.4 P–O (1.54 Å) bonds per nm², for the two new faces together.", "The slab is bare and stoichiometric. A learned potential (PET-OMat) chose its cut and starting positions, from which r²SCAN relaxed it, with its middle held. A reconstruction may have been missed.", "The remaining notes are on the crystal's structure and ground state.", "The gap in r²SCAN is typically 20 to 30% too narrow, by our tests."], "caution": "Some of these results are doubtful; see the notes after them.", "values": {"surface_energy_J_per_m2": 0.82, "ionisation_energy_eV": 8.25, "electron_affinity_eV": 2.73, "ionisation_energy_hse06_eV": 9.13, "electron_affinity_hse06_eV": 2.42, "gap_at_face_eV": 4.65, "filled_surface_states_above_valence_top_eV": 0.23, "empty_surface_states_below_conduction_bottom_eV": 0.64, "tensile_surface_stress_averaged_over_directions_N_per_m": 2.3, "outer_atoms_move_out_from_slab_middle_A": {"O": -0.13}}, "structure": {"cell": {"a": 4.741, "b": 7.08, "c": 7.732, "alpha": 90.03, "beta": 87.32, "gamma": 73.15}, "sites": [["Sr", "1a", 0, 0, 0], ["Ga", "1b", 0, 0, 0.5], ["Ga", "1e", 0.5, 0.5, 0], ["P", "2i", 0.0362, 0.3766, 0.2434], ["P", "2i", 0.384, 0.2342, 0.6961], ["O", "2i", 0.0961, 0.1836, 0.3372], ["O", "2i", 0.117, 0.6453, 0.9235], ["O", "2i", 0.1777, 0.103, 0.7008], ["O", "2i", 0.1912, 0.4525, 0.6455], ["O", "2i", 0.317, 0.4319, 0.2072], ["O", "2i", 0.3748, 0.8154, 0.4429], ["O", "2i", 0.4896, 0.2433, 0.8809]], "relaxed_in": "r²SCAN", "starting_structure": "a guess, made by putting other elements into another crystal's structure, and relaxing or resizing it with learned potentials", "slab": {"atoms": 126, "thickness_A": 17.8, "surface_cell": {"a": 7.29, "b": 11.95, "gamma": 74.2}}}, "ground_state": {"method": "r²SCAN", "program": "dft", "energy_above_hull_meV_per_atom": 0, "magnetic_order": "none"}, "notes_on_the_results": {"notes": ["Relaxing forms new P–O bonds of 1.59 Å in place of severed ones.", "It moves O atoms by up to 1.6 Å, so the values are of a face that has rearranged, and may no longer end as it was cut.", "The surface stress isn't converged with thickness: a thinner slab gives 1.9 N/m.", "Another cut of this face gives 0.82 J/m²."]}, "run_times": {"this_property": ["The learned potential PET-OMat, first guess at the structure, which DFT may not use (21 atoms): 15 s on 4 vCPUs (AMD EPYC).", "The learned potential PET-OMat, screening and relaxations of candidate slabs, 4 runs: from 5.7 min (at most 128 atoms, 1 face) to 22 min (at most 128 atoms, 13 faces) on 16 vCPUs (AMD EPYC), summing to 43 min.", "r²SCAN relaxation in a fixed cell, 10 runs (6 k-points, cell with vacuum): from 43 s (84 atoms, 8 steps) to 93 s (126 atoms, 7 steps) on 16 vCPUs (AMD EPYC), summing to 11 min.", "r²SCAN single point, 17 runs: from 8 s (42 atoms, 36 k-points) to 57 s (126 atoms, 9 k-points, cell with vacuum) on 16 vCPUs, summing to 8.8 min.", "r²SCAN single point (21 atoms, 54 k-points): 13 s on 4 vCPUs (AMD EPYC).", "r²SCAN single point with band energies, 5 runs (126 atoms, bands at 17 k-points, cell with vacuum): from 1.7 min to 2.0 min (both of those: 6 k-points) on 16 vCPUs (AMD EPYC), summing to 9.1 min.", "r²SCAN single point with band energies, 2 runs (21 atoms, bands at 1 k-point): 11 s (24 k-points) and 12 s (30 k-points) on 4 vCPUs (AMD EPYC).", "HSE06 single point with band energies (21 atoms, 24 k-points, bands at 1 k-point): 15 s on 16 vCPUs (AMD EPYC).", "HSE06 single point, 4 runs (84 atoms, 4 k-points, cell with vacuum): 97 s to 1.9 min each on 16 vCPUs (AMD EPYC), summing to 7.1 min.", "Together these used 21 vCPU-hours.", "These runs were for 5 cuts of its faces together."]}}